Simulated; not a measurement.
{"formula": "MgFeGe", "space_group": "P4/nmm", "property": "relaxed structure and formation energy", "method": {"name": "r²SCAN", "program": "dft", "known_error": "On magnetic metals in our tests, it missed measured formation enthalpies by 0.08 eV per atom and volumes by 2% on average. Its competing phases and elements may have used any of our builds. Put on one zero, their energies agreed within 0.13 meV per atom in nine of ten, but about one magnetic run in fifty ended in another state."}, "notes": ["A learned potential took the relaxation's first steps, and DFT finished it. No distortion of lower symmetry was looked for, except any that an order of spins or orbitals brings, so the crystal may be unstable against one.", "The hull is built from a list of measured and predicted phases of these elements, in the same method. Most of those were relaxed by a learned potential and then loosely by DFT, which in a few left the potential's cell as it was.", "In our tests the cohesive energies of 22 transition metals missed by 0.4 eV per atom on average, and a compound carries its elements' errors in proportion.", "The states at the Fermi level are averaged over about 0.1 eV.", "The formation energy is relative to hcp Mg, ferromagnetic bcc Fe and diamond Ge.", "r²SCAN puts the magnetic metals Cr, Fe and Co too low in energy beside many of their compounds, so one that has been made can seem unstable, most of all where that element is among its competing phases. In our tests, the formation energies of CoSb, Co₂P, Zr₂Co, HfCo₂, FeGe, FeSi and Cr₃Si lay about 0.1 to 0.2 eV per atom above measured ones, but those of Pt's alloys with Cr or Fe (CrPt₃, FePt, FePt₃ and Fe₃Pt) lay about as far below.", "r²SCAN can give a metal moments that are too large, or that the real one lacks, and can choose the wrong order."], "values": {"formation_energy_eV_per_atom": -0.166, "energy_above_hull_meV_per_atom": 43, "cohesive_energy_eV_per_atom": 3.58, "band_gap_eV": 0.0, "states_at_fermi_level_per_eV_per_atom": 0.41, "unenhanced_sommerfeld_coefficient_mJ_per_K2_per_mol_of_atoms": 0.97, "density_g_per_cm3": 5.28, "volume_Å3_per_atom": 16.02, "magnetic_order": "ferromagnetic", "kind_of_order_is_decided_in_this_method": true, "net_moment_μB_per_formula_unit": 2.51, "dimensions_of_bonding": 3, "is_polar": false, "nearest_neighbours_Å": {"Fe–Ge": 2.51, "Mg–Ge": 2.75}, "neighbours": {"Mg": "5 Ge (1 at 2.75 and 4 at 2.76 Å), 4 Fe at 2.93 Å and 4 Mg at 3.46 Å", "Fe": "4 Ge at 2.51 Å, 4 Fe at 2.70 Å and 4 Mg at 2.93 Å", "Ge": "4 Fe at 2.51 Å and 5 Mg (1 at 2.75 and 4 at 2.76 Å)"}, "shortest_distances_of_other_pairs_Å": {"Ge–Ge": 3.82}, "lowest_mixture_of_other_formulas": [{"formula": "Mg2Ge", "space_group": "Fm-3m", "share_of_atoms": 0.5, "formation_energy_eV_per_atom": -0.351, "structure_is_from": "the Materials Project"}, {"formula": "Fe3Ge", "space_group": "Pm-3m", "share_of_atoms": 0.444, "formation_energy_eV_per_atom": -0.075, "structure_is_from": "the Materials Project"}, {"formula": "Ge", "share_of_atoms": 0.056}], "energy_above_that_mixture_meV_per_atom": 43}, "structure": {"origin_choice": 2, "cell": {"a": 3.816, "c": 6.598}, "sites": [["Mg", "2c", 0.25, 0.25, 0.3361], ["Fe", "2a", 0.75, 0.25, 0], ["Ge", "2c", 0.25, 0.25, 0.753]], "relaxed_in": "r²SCAN", "before_relaxation": {"source": "a calculated one, made by putting other elements into a structure from the Materials Project or the Crystallography Open Database and relaxing it with the learned potential PET-OMat", "space_group": "P4/nmm", "origin_choice": 2, "cell": {"a": 3.916, "c": 6.154}, "sites": [["Mg", "2c", 0.25, 0.25, 0.3209], ["Fe", "2a", 0.75, 0.25, 0], ["Ge", "2c", 0.25, 0.25, 0.7779]]}}, "notes_on_the_results": {"notes": ["Learned potentials relaxed some other structures of this formula and put them higher, and DFT didn't calculate them. The nearest is in space group Pnma, and is estimated to lie about 70 meV per atom higher.", "The relaxed crystal is itself among the listed phases, one built by analogy with a form of MgCoGe."]}, "run_times": {"relaxation_and_ground_state": ["r²SCAN single point, 19 runs: from 6 s (6 atoms, 486 k-points, light settings) to 71 s (24 atoms, 128 k-points, spin-polarised, light settings) on 4 vCPUs, summing to 8.4 min.", "r²SCAN relaxation, 7 runs: from 9 s (6 atoms, 384 k-points, 2 steps) to 82 s (12 atoms, 200 k-points, spin-polarised, 7 steps) on 4 vCPUs, summing to 4.0 min.", "r²SCAN single point with band energies (6 atoms, 1,024 k-points, bands at 209 k-points, spin-polarised): 56 s on 4 vCPUs (Intel Xeon Platinum 8488C).", "Together these used 53 vCPU-minutes."]}}